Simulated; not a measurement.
{"formula": "Cs2MgSn3Se8", "space_group": "P2_12_12_1", "property": "a calculation that gave no result", "of": "relaxed structure and ground state", "method": {"name": "HSE06", "program": "VASP 6.6.1", "in_general": "The crystal is relaxed with density functional theory in VASP, a plane-wave PAW code, using HSE06, a hybrid functional with a quarter of exact exchange at short range, with spin. DFT starts from a learned potential's guess (PET-MAD or PET-OMat) where that lies near the starting structure, and from the starting structure too where the guess goes far. A few collinear magnetic orders are tried wherever a moment survives, and the relaxation keeps the starting symmetry unless such an order lowers it. All this is at 0 K, for perfectly ordered crystals, without zero-point energy, spin–orbit coupling, a Hubbard U or long-range dispersion forces. VASP gives the energies, forces and stresses, and our own optimiser moves the atoms and the cell, with the stress corrected for the finite cutoff."}, "notes": ["Its times may leave out other runs that it had begun."], "structure": {"relaxed_in": null, "starting_structure": "a measured one from the Crystallography Open Database", "before_relaxation": {"space_group": "P2_12_12_1", "cell": {"a": 7.905, "b": 12.766, "c": 18.474}, "sites": [["Cs", "4a", 0.2457, 0.1827, 0.1551], ["Cs", "4a", 0.2492, 0.8699, 0.0535], ["Mg", "4a", 0.0204, 0.9972, 0.3473], ["Sn", "4a", 0.0065, 0.482, 0.6519], ["Sn", "4a", 0.2327, 0.4298, 0.9848], ["Sn", "4a", 0.2371, 0.4483, 0.3198], ["Se", "4a", 0.0085, 0.1151, 0.9523], ["Se", "4a", 0.0126, 0.1069, 0.7389], ["Se", "4a", 0.027, 0.8819, 0.2333], ["Se", "4a", 0.0344, 0.8746, 0.458], ["Se", "4a", 0.2313, 0.6232, 0.1569], ["Se", "4a", 0.2395, 0.6228, 0.9497], ["Se", "4a", 0.2435, 0.8651, 0.8513], ["Se", "4a", 0.2442, 0.6418, 0.3559]]}}, "notes_on_the_results": {"notes": ["The cell is over our size limit for HSE06 in VASP, which counts its volume, electrons and k-points."]}, "run_times": {"this_calculation": ["The learned potential PET-MAD, first guess at the structure, which DFT may not use (56 atoms): 27 s on 4 vCPUs (AMD EPYC).", "VASP, r²SCAN single point (56 atoms, 4 k-points, spin-polarised, light settings): 20 min on 16 vCPUs (AMD EPYC).", "The learned potential PET-OMat, finite-difference Hessian to precondition DFT's relaxation, 3 runs (56 atoms): 18 to 22 s each on 4 vCPUs (AMD EPYC), summing to 62 s.", "VASP, r²SCAN relaxation, 2 runs (56 atoms, 4 k-points): 39 min (3 steps) and 1.8 h (8 steps) on 16 vCPUs (AMD EPYC).", "VASP, r²SCAN relaxation (56 atoms, 12 k-points, 3 steps): 63 min on 32 vCPUs (Intel Xeon).", "Together these used 78 vCPU-hours."]}}